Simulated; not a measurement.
{"formula": "LaTa3O9", "space_group": "Pnma", "property": "pair of antisites", "of": {"defect": "La and Ta on each other's sites", "charge": 0}, "method": {"name": "r²SCAN supercell, relaxed in a fixed cell", "program": "dft", "known_error": "It wasn't checked against measurement; in seven tests a larger cell changed it by up to 0.34 eV, and may change it by more where the two atoms aren't neighbours or leave their sites."}, "notes": ["Two nearby atoms of unlike elements, from among La and Ta, were exchanged in a supercell of 104 atoms that repeats every 10.1 Å, and all atoms were relaxed in the fixed cell.", "Only the neutral defect was calculated, though in a crystal with a gap a charged one may cost less.", "An element's sites are numbered in the order in which the structure lists them.", "The values leave out spin–orbit coupling.", "The remaining notes are on the crystal's structure and ground state.", "In a wide-gap oxide of Ti, V, Nb, Ta, Mo or W, the gap in r²SCAN is typically 0 to 15% below the measured edge of absorption, by our tests."], "values": {"energy_to_exchange_two_nearby_atoms_eV": 4.84}, "structure": {"cell": {"a": 6.589, "b": 7.685, "c": 12.528}, "sites": [["La", "4c", 0.0486, 0.25, 0.5231], ["Ta", "4a", 0, 0, 0], ["Ta", "8d", 0.2188, 0.0022, 0.2836], ["O", "4c", 0.1918, 0.25, 0.3186], ["O", "4c", 0.2938, 0.25, 0.7959], ["O", "4c", 0.4364, 0.25, 0.5204], ["O", "8d", 0.0271, 0.0327, 0.1565], ["O", "8d", 0.0899, 0.017, 0.6657], ["O", "8d", 0.2165, 0.5278, 0.4568]], "relaxed_in": "r²SCAN", "starting_structure": "a measured one from the Crystallography Open Database"}, "ground_state": {"method": "r²SCAN", "program": "dft", "energy_above_hull_meV_per_atom": 0, "magnetic_order": "none"}, "notes_on_the_results": {"notes": ["The cheapest pair is La–Ta2 (3.73 Å), whose exchange takes 4.84 eV.", "The mean distance to the atoms that were nearest to each site goes from 2.55 to 2.24 Å with Ta on La's site (8 O, which end at 1.91 to 3.03 Å) and from 2.04 to 2.38 Å with La on Ta2's site (6 O, which end at 2.27 to 2.47 Å). The distances that shorten by 0.4 Å or more, to under 3.6 Å, are 1 O–Ta from 2.73 to 1.91 Å, 3 O–Ta from 2.55 to 2.09 Å, 1 O–O from 3.43 to 2.73 Å, 1 O–O from 3.58 to 2.77 Å, 3 O–O from 3.42 to 2.93 Å, 1 O–O from 4.25 to 2.89 Å and 5 more, which may include new bonds. One O atom moves by 1.2 Å.", "The crystal's gap in r²SCAN is 3.30 eV, and the swap leaves no level deep in it, and no free electrons or holes.", "A learned potential (PET-OMat) gave DFT its first guesses, and found no other low minimum by pushing the atoms around this pair, leaving aside any in which it goes back. Also relaxed: La–Ta1 (3.55 Å), 0.13 eV higher; La–Ta2 (3.57 Å), 0.32 eV higher; La–Ta2 (4.09 Å), 0.45 eV higher."]}, "run_times": {"this_property": ["The learned potential PET-OMat, relaxations of a supercell with an antisite pair (104 atoms, 4 defect positions): 2.6 min on 16 vCPUs (AMD EPYC).", "r²SCAN relaxation in a fixed cell, 6 runs (104 atoms, 4 k-points): from 42 s (7 steps) to 82 s (10 steps) on 16 vCPUs (AMD EPYC), summing to 5.3 min.", "r²SCAN single point, 13 runs: from 16 s (52 atoms, 32 k-points) to 79 s (104 atoms, 16 k-points) on 16 vCPUs (AMD EPYC), summing to 11 min.", "r²SCAN single point (52 atoms, 8 k-points): 23 s on 4 vCPUs (AMD EPYC).", "Together these used 4.9 vCPU-hours.", "Its runs, timed or not, include those on the perfect crystal."]}}